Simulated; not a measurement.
{"formula": "LaRhO3", "space_group": "Pnma", "property": "relaxed structure and ground state", "method": {"name": "PBE+D3", "program": "dft", "in_general": "The crystal is relaxed with density functional theory in a plane-wave PAW code, using PBE+D3, with spin. That is PBE, a GGA functional, with the D3(BJ) correction for dispersion forces. DFT starts from a learned potential's guess (PET-MAD or PET-OMat) where that lies near the starting structure, and from the starting structure too where the guess goes far. A few collinear magnetic orders are tried wherever a moment survives, and the relaxation keeps the starting symmetry unless such an order lowers it. All this is at 0 K, for perfectly ordered crystals, without zero-point energy, spin–orbit coupling or a Hubbard U."}, "values": {"volume_Å3_per_atom": 12.53, "density_g_per_cm3": 7.68, "formation_energy_eV_per_atom": -2.174, "band_gap_eV": 0.57, "least_direct_gap_eV": 0.57, "magnetic_order": "none"}, "structure": {"cell": {"a": 5.809, "b": 7.883, "c": 5.472}, "sites": [["La", "4c", 0.0688, 0.25, 0.4806], ["Rh", "4a", 0, 0, 0], ["O", "4c", 0.4736, 0.25, 0.602], ["O", "8d", 0.1983, 0.5507, 0.69]], "relaxed_in": "PBE+D3", "starting_structure": "a measured one from the Crystallography Open Database", "before_relaxation": {"space_group": "Pnma", "cell": {"a": 5.7, "b": 7.897, "c": 5.524}, "sites": [["La", "4c", 0.057, 0.25, 0.486], ["Rh", "4a", 0, 0, 0], ["O", "4c", 0.4796, 0.25, 0.5918], ["O", "8d", 0.2022, 0.5475, 0.697]]}}, "measured": ["Measured at 294 K: a = 5.700 Å, b = 7.897 Å and c = 5.524 Å (Macquart et al., Crystal Growth & Design, 2006; COD 4511446). The relaxed volume is 0.8% larger. In the measured cell, the relaxed fractional coordinates put every atom within 0.08 Å of its measured place."], "notes_on_the_results": {"notes": ["Relaxed LaRhO₃: space group Pnma, 20 atoms in the primitive cell, 12.53 Å³ per atom, 7.68 g/cm³", "Neighbours: La has 8 O at 2.35 to 2.74 Å [1 more O at 3.24 Å]. Rh has 6 O (2 at 2.05, 2 at 2.08 and 2 at 2.09 Å) [RhO₆ octahedron]. O1 has 2 Rh at 2.05 Å (147° apart) and 2 La at 2.35 and 2.44 Å. O2 has 2 Rh at 2.08 and 2.09 Å (147° apart) and 3 La (1 at 2.40, 1 at 2.61 and 1 at 2.74 Å). The shortest La–Rh distance is 3.19 Å, La–La 3.85 Å and Rh–Rh 3.94 Å.", "Formation energy: −2.174 eV per atom, from double hcp La (space group P6_3/mmc), fcc Rh (space group Fm-3m) and O₂ molecules.", "Magnetism: no moments survive from a start with parallel spins.", "Band gap (PBE+D3): 0.57 eV, direct, at Γ. The conduction bands are as low at a point near k = (0, 0.3, 0), to within 0.01 eV. Here k is in the reciprocal axes of the conventional cell."]}, "run_times": {"this_calculation": ["PBE+D3 single point, 3 runs (20 atoms): from 16 s (192 k-points) to 26 s (150 k-points) on 4 vCPUs, summing to 64 s.", "PBE+D3 relaxation (20 atoms, 72 k-points, 6 steps): 29 s on 4 vCPUs (Intel Xeon).", "PBE+D3 single point with band energies (20 atoms, 96 k-points, bands at 117 k-points): 16 s on 16 vCPUs (AMD EPYC).", "PBE+D3 single point with band energies (20 atoms, 96 k-points, bands at 11 k-points): 15 s on 4 vCPUs (AMD EPYC).", "s-dftd3, D3 dispersion energies at several volumes (20 atoms): 2 s on 4 vCPUs (AMD EPYC).", "Together these used 12 vCPU-minutes."]}}